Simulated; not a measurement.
{"formula": "C10H16O4", "space_group": "P-1", "property": "band gap", "method": {"name": "HSE06, without phonons or spin–orbit coupling, but for the values that name the coupling", "program": "dft", "known_error": "In our tests on crystals of molecules or rare-gas atoms, HSE06's gap was 2 to 4.6 eV narrower than our G₀W₀'s and 3.8 narrower than one measured band gap, though 0.3 above one edge of absorption."}, "notes": ["HSE06's band edges were sought on its k-mesh, at points where the ground state's bands lie at or near their edges, and where its own levels pointed to a narrower gap. So a place that symmetry doesn't fix is usually taken from those bands, and is only rough.", "Coordinates of k are in the reciprocal axes of the conventional cell."], "structure": {"cell": {"a": 6.152, "b": 6.826, "c": 11.084, "alpha": 96.22, "beta": 102.55, "gamma": 99.95}, "sites": [["C", "2i", 0.0257, 0.4574, 0.3326], ["C", "2i", 0.1286, 0.2813, 0.2899], ["C", "2i", 0.1687, 0.7469, 0.1563], ["C", "2i", 0.2066, 0.6492, 0.3762], ["C", "2i", 0.2582, 0.3275, 0.1898], ["C", "2i", 0.2993, 0.7634, 0.0528], ["C", "2i", 0.3268, 0.6998, 0.2726], ["C", "2i", 0.4332, 0.5213, 0.2372], ["C", "2i", 0.4548, 0.2394, 0.8883], ["C", "2i", 0.477, 0.1172, 0.6831], ["H", "2i", -0.0061, 0.1474, 0.2565], ["H", "2i", 0.047, 0.2057, 0.605], ["H", "2i", 0.0521, 0.579, 0.5908], ["H", "2i", 0.0137, 0.6314, 0.1256], ["H", "2i", 0.1092, 0.5184, 0.7432], ["H", "2i", 0.1158, 0.8872, 0.182], ["H", "2i", 0.1419, 0.3411, 0.1024], ["H", "2i", 0.2456, 0.2483, 0.3712], ["H", "2i", 0.2485, 0.022, 0.5243], ["H", "2i", 0.2372, 0.6374, 0.9764], ["H", "2i", 0.3364, 0.6256, 0.4555], ["H", "2i", 0.3464, 0.2064, 0.1688], ["H", "2i", 0.29, 0.9014, 0.0121], ["H", "2i", 0.343, 0.2134, 0.9513], ["H", "2i", 0.4467, 0.501, 0.6788], ["H", "2i", 0.4613, 1.019, 0.3426], ["O", "2i", 0.1189, 0.8166, 0.4202], ["O", "2i", 0.3171, 0.1508, 0.5805], ["O", "2i", 0.3701, 0.0828, 0.7839], ["O", "2i", 0.4347, 0.4284, 0.8519]], "relaxed_in": "r²SCAN+rVV10", "starting_structure": "a measured one from the Crystallography Open Database"}, "values": {"band_gap_eV": 7.09, "gap_type": "indirect", "valence_top_at": "near k = (0.39, 0.2, −0.33)", "conduction_bottom_at": "zone-boundary point k = (0, 0, 0.5)", "least_direct_gap_eV": 7.27, "least_direct_gap_at": "near k = (0.06, 0.26, 0.28)", "band_gap_with_spin_orbit_eV": 7.09}, "ground_state": {"method": "r²SCAN+rVV10", "program": "dft", "energy_above_hull_meV_per_atom": 154, "band_gap_eV": 5.86, "magnetic_order": "none"}, "notes_on_the_results": {"notes": ["Spin–orbit coupling doesn't change the gap in r²SCAN on this structure, and so is taken not to change HSE06's.", "The remaining notes are on the crystal's structure and ground state.", "Its volume ends 7% smaller than in the measured structure from which it began. The calculation leaves out thermal and zero-point expansion."]}, "run_times": {"this_property": ["HSE06 single point with band energies (60 atoms, 18 k-points, bands at 8 k-points): 30 s on 16 vCPUs (AMD EPYC).", "r²SCAN single point, 2 runs (60 atoms): 7 s (24 k-points) and 21 s (108 k-points) on 16 vCPUs (AMD EPYC).", "r²SCAN single point with band energies, 3 runs (60 atoms, 24 k-points): from 9 s (bands at 15 k-points) to 23 s (bands at 109 k-points) on 16 vCPUs (AMD EPYC), summing to 44 s.", "r²SCAN+SOC single point with band energies (60 atoms, 24 k-points, with a search for the band edges over many further k-points): 25 s on 16 vCPUs (AMD EPYC).", "Together these used 34 vCPU-minutes.", "Of these, the runs added for a study of the band edges with spin–orbit coupling (methods run: r²SCAN, r²SCAN+SOC) used 26 vCPU-minutes.", "A calculation may also rest on runs that weren't added for it."]}}